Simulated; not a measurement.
{"formula": "WOBr4", "space_group": "I4", "property": "band gap", "method": {"name": "HSE06, without phonons or spin–orbit coupling, but for the values that name the coupling", "program": "dft", "known_error": "We have no test on such crystals, and in our tests on other compounds of early transition metals HSE06 was usually wider than the measured gap, mostly an edge of absorption, by 0.4 to 1.0 eV."}, "notes": ["The change that spin–orbit coupling makes to the gap is from HSE06 made self-consistent with it."], "values": {"band_gap_eV": 1.81, "gap_type": "direct", "valence_top_at": "Γ", "conduction_bottom_at": "Γ", "least_direct_gap_eV": 1.81, "band_gap_with_spin_orbit_eV": 1.57, "least_direct_gap_with_spin_orbit_eV": 1.57}, "structure": {"cell": {"a": 9.03, "c": 3.85}, "sites": [["W", "2a", 0, 0, 0], ["O", "2a", 0, 0, 0.4557], ["Br", "8c", 0.0715, 0.7388, 0.9377]], "relaxed_in": "r²SCAN+rVV10", "starting_structure": "a calculated one from the Materials Project"}, "ground_state": {"method": "r²SCAN+rVV10", "program": "dft", "energy_above_hull_meV_per_atom": 0, "band_gap_eV": 1.27, "band_gap_with_spin_orbit_eV": 1.06, "magnetic_order": "none"}, "run_times": {"this_property": ["HSE06 single point with band energies, 2 runs (6 atoms): 10 s (24 k-points, bands at 2 k-points) and 34 s (162 k-points, bands at 4 k-points) on 16 vCPUs (AMD EPYC).", "HSE06+SOC single point with band energies (6 atoms, 24 k-points, bands at 2 k-points): 51 s on 16 vCPUs (AMD EPYC).", "Together these used 25 vCPU-minutes."]}}